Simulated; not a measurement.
{"guest": "Ag", "face": "TiN(100)", "about": "Ag in place of N, from the face inwards. That bears on whether it gathers at the face of a growing film of TiN, or is buried in it.", "method": "Plane-wave PAW DFT in VASP 6.6.1, with its usual datasets at 450 eV. rev-vdW-DF2 made the structures, from the proposals of the learned potential PET-MAD. RPBE, BEEF-vdW and r²SCAN+rVV10 are single points on those, with all lengths scaled to each one's own lattice. The face is an ideal one, in a small cell with no other defect, and energies are electronic unless they say otherwise. The slab is Ti48N48, 10.6 Å thick with its lowest 32 atoms held, in a cell of 0.72 nm² by 24.1 Å. Its k-mesh is 3×3 for structures and 4×4 shifted for energies, which are extrapolated from a Gaussian smearing of 0.2 eV, and have a dipole correction. The slab's runs have no spin, and each state was tested for a magnet from one start in rev-vdW-DF2. Against rev-vdW-DF2's, lengths are +1.1% in RPBE, +0.6% in BEEF-vdW, +0.0% in r²SCAN+rVV10. The guest is counted from solid Ag, and the atom that it replaces from NH3 less 3/2 H2, in the gas, which needn't be in equilibrium with this compound.", "search": "One N atom was replaced in each of 3 of its planes. At each site, PET-MAD relaxed 32 starts up to 1.5 Å off the site, and DFT the lowest one or two that stayed within 2.4 Å of it and left the other atoms on theirs. Any structure in which whole planes of the film had slid was set aside, even if lower, since these values are for the unfaulted film. The guest may be lower between the atoms, on top of the face, or where a neighbour has filled the site, none of which is sought here, and nor is any barrier.", "known_errors": ["Our check against measurements, mostly quoted ones, had only lone atoms in pure metals, with no halogen and only two on a lattice site. It added the interstitials' zero-point energies. For the deepest H's energy against the enthalpy of solution in the bulk, in 14 cases (H), rev-vdW-DF2 was off by a mean 0.11 eV (24% of their mean size), and by 21% in the changes between them, which met our mark. The first figure is 42% in RPBE, 52% in BEEF-vdW and 23% in r²SCAN+rVV10. For the face's state against the deepest, beside the enthalpy of segregation, in 15 cases (C, S, Si and H), rev-vdW-DF2 was off by a mean 0.29 eV (23% of their mean size), and by 56% in the changes between them, which missed our mark. The first figure is 25% in RPBE, 25% in BEEF-vdW and 30% in r²SCAN+rVV10. Those on a lattice site were off by 0.70 eV (50%) and 0.75 eV (79%), against measurements that we had marked beforehand as weak.", "In random samples, the differences between a case's states and tops moved by a mean 0.01 eV (1% of their mean size) and at most 0.10 eV, in 174 cases, with two more k-points each way in rev-vdW-DF2. Lone atoms' formation energies then moved by a mean 0.01 eV (1% of their mean size) and at most 0.14 eV, in 171 cases. The Bader charges' grid wasn't tested.", "Our DFT code, a second code with its own datasets, differed on the energies between states and tops by a mean 0.02 eV (1% of their mean size) and at most 0.14 eV, in 122 cases, and in r²SCAN+rVV10 by a mean 0.02 eV (1% of their mean size) and at most 0.15 eV, in 122 cases. It didn't repeat the formation energies.", "On lattice sites, a larger slab moved those differences in rev-vdW-DF2 by a mean 0.11 eV (13% of their mean size) and at most 0.53 eV, in 18 cases, and the formation energies by a mean 0.09 eV (5% of their mean size) and at most 0.59 eV, in 20 cases.", "Between the atoms, a larger slab moved those differences in rev-vdW-DF2 by a mean 0.08 eV (4% of their mean size) and at most 0.37 eV, in 9 cases, and the formation energies by a mean 0.05 eV (4% of their mean size) and at most 0.20 eV, in 9 cases.", "With three times the starts, on the same potential, 1 of 119 states and 1 of 15 tops were new or over 0.05 eV lower."], "sites": [{"site_under_the_outermost_atoms_Å": 0.0, "the_guest_lies": "beside or over the vacancy, rather than in it", "formation_energy_eV": {"rev-vdW-DF2": 2.36, "RPBE": 1.59, "BEEF-vdW": 1.98, "r²SCAN+rVV10": 2.7, "range": "1.11 eV, 51% of their mean size", "signs": "agree"}, "energy_over_that_at_4.3_Å_eV": {"rev-vdW-DF2": -5.75, "RPBE": -5.82, "BEEF-vdW": -5.98, "r²SCAN+rVV10": -5.89, "range": "0.23 eV, 4% of their mean size", "signs": "agree"}, "in_rev-vdW-DF2": {"move_off_the_site_Å": 1.65, "height_over_the_clean_face's_outermost_atoms_Å": 1.65, "nearest_neighbours_Å": {"Ti": [2.86, 2.86, 2.86, 2.86], "N": [3.4, 3.41, 3.41, 3.41]}, "bader_charge_e": -0.63, "largest_move_of_a_film_atom_Å": 0.14, "it_and_its_neighbours_Å": "Ag 0.00 0.00 1.65; Ti 2.25 0.00 -0.13; Ti 0.00 -2.25 -0.13; Ti 0.00 2.25 -0.13; Ti -2.25 0.00 -0.13; N 2.11 -2.11 0.00; N 2.11 2.11 0.00; N -2.11 -2.11 0.00; N -2.11 2.11 0.00"}}, {"site_under_the_outermost_atoms_Å": 2.1, "the_guest_lies": "in the site", "formation_energy_eV": {"rev-vdW-DF2": 7.98, "RPBE": 7.35, "BEEF-vdW": 7.82, "r²SCAN+rVV10": 8.38, "range": "1.03 eV, 13% of their mean size", "signs": "agree"}, "energy_over_that_at_4.3_Å_eV": {"signs": "agree"}, "in_rev-vdW-DF2": {"move_off_the_site_Å": 0.56, "height_over_the_clean_face's_outermost_atoms_Å": -1.58, "nearest_neighbours_Å": {"Ti": [2.33, 2.4, 2.4, 2.4, 2.4, 2.79], "N": [2.79, 2.79, 2.79, 2.79]}, "bader_charge_e": -0.79, "largest_move_of_a_film_atom_Å": 0.92, "it_and_its_neighbours_Å": "Ag 0.00 0.00 -1.58; Ti -0.01 0.00 0.75; Ti 2.31 0.00 -2.23; Ti 0.00 -2.31 -2.23; Ti 0.00 2.31 -2.23; Ti -2.31 0.00 -2.23; N 2.13 0.00 0.23; Ti 0.00 0.00 -4.37; N 0.00 -2.13 0.23; N 0.00 2.13 0.23; N -2.13 0.00 0.23"}}, {"site_under_the_outermost_atoms_Å": 4.3, "the_guest_lies": "in the site", "formation_energy_eV": {"rev-vdW-DF2": 8.11, "RPBE": 7.4, "BEEF-vdW": 7.95, "r²SCAN+rVV10": 8.59, "range": "1.19 eV, 15% of their mean size", "signs": "agree"}, "in_rev-vdW-DF2": {"move_off_the_site_Å": 0.13, "height_over_the_clean_face's_outermost_atoms_Å": -4.17, "nearest_neighbours_Å": {"Ti": [2.35, 2.35, 2.36, 2.36, 2.4, 2.41]}, "bader_charge_e": -0.77, "largest_move_of_a_film_atom_Å": 0.43, "it_and_its_neighbours_Å": "Ag 0.00 0.00 -4.17; Ti 0.00 2.35 -4.19; Ti 2.35 0.00 -4.19; Ti 0.00 -2.36 -4.19; Ti -2.36 0.00 -4.19; Ti 0.00 0.00 -1.77; Ti 0.00 0.00 -6.58"}}], "run_times": ["rev-vdW-DF2 single points on a crystal at several volumes in VASP, 2 runs (1 to 2 atoms): 347 to 486 s each on 16 vCPUs (AMD EPYC).", "RPBE single points on a crystal at several volumes in VASP, 2 runs (1 to 2 atoms): 27 to 38 s each on 16 vCPUs (AMD EPYC).", "BEEF-vdW single points on a crystal at several volumes in VASP, 2 runs (1 to 2 atoms): 399 to 414 s each on 16 vCPUs (AMD EPYC).", "r²SCAN+rVV10 single points on a crystal at several volumes in VASP, 2 runs (1 to 2 atoms): 118 to 128 s each on 16 vCPUs (AMD EPYC).", "a search with the learned potential PET-MAD, 4 runs (96 atoms): 50 to 104 s each on 16 vCPUs (AMD EPYC, Intel Xeon).", "rev-vdW-DF2 relaxation of a slab in VASP, with the learned potential PET-MAD choosing the steps, 5 runs (96 atoms): 2,217 to 4,215 s each on 16 vCPUs (AMD EPYC).", "rev-vdW-DF2 single point on a slab in VASP, with Bader's charges by critic2, 4 runs (96 atoms): 1,117 to 1,635 s each on 16 vCPUs (AMD EPYC, Intel Xeon).", "RPBE, BEEF-vdW and r²SCAN+rVV10 single points on a slab in VASP, 4 runs (96 atoms): 3,972 to 7,533 s each on 16 vCPUs (AMD EPYC, Intel Xeon).", "rev-vdW-DF2 test for spin in VASP, 4 runs (96 atoms): 12,515 to 23,669 s each on 16 vCPUs (AMD EPYC).", "rev-vdW-DF2 relaxation of a molecule, and its single points in four functionals, in VASP, 2 runs (2 to 4 atoms): 132 to 197 s each on 16 vCPUs (AMD EPYC, Intel Xeon)."]}